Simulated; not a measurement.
{"formula": "KAs4O6Cl", "space_group": "P6/mmm", "property": "dielectric response", "method": {"name": "r²SCAN perturbation theory for the field, and r²SCAN+rVV10 finite displacements for the vibrations, at 0 K", "program": "dft", "known_error": "In our tests against measurements, in r²SCAN, electronic permittivities of main-group and closed-shell compounds were typically 4% too high (65 crystals), and static ones under 20 were 4% off (85, mostly measured at room temperature)."}, "notes": ["The indices and the reflectance, at normal incidence, hold well below the gap and above the vibrations, and the polarisability is by Clausius and Mossotti's relation. A single permittivity is a mean over directions, and the single index and the reflectance follow from the mean electronic permittivity. The principal indices are listed lowest first, and the birefringence is their spread.", "Tensors have x along a and y in the plane of a and b, and a Born tensor is that of the atom at its site's listed position, with a row for each direction of the field.", "The listed frequencies are harmonic, at Γ and transverse, with each degenerate set given once. Stability away from Γ wasn't calculated.", "The remaining notes are on the crystal's structure and ground state.", "The gap in r²SCAN+rVV10 is typically 20 to 30% too narrow, by our tests."], "values": {"static_permittivity": 11.7, "electronic_permittivity": 3.53, "ionic_permittivity": 8.13, "refractive_index": 1.88, "principal_refractive_indices": [1.676, 1.972, 1.972], "birefringence": 0.297, "reflectance_below_the_gap": 0.093, "electronic_polarisability_Å3_per_formula_unit": 22.7, "static_permittivity_tensor": [[12.5, 0, 0], [0, 12.5, 0], [0, 0, 9.98]], "electronic_permittivity_tensor": [[3.89, 0, 0], [0, 3.89, 0], [0, 0, 2.81]], "born_charges_e": [{"site": "K", "mean": 1.31, "tensor": [[1.18, 0, 0], [0, 1.18, 0], [0, 0, 1.55]]}, {"site": "As", "mean": 2.92, "tensor": [[3.56, 0, 0], [0, 3.56, 0], [0, 0, 1.64]]}, {"site": "O", "mean": -1.9, "tensor": [[-0.83, 0, 0], [0, -3.71, 0], [0, 0, -1.15]]}, {"site": "Cl", "mean": -1.61, "tensor": [[-1.82, 0, 0], [0, -1.82, 0], [0, 0, -1.19]]}], "infrared_active_frequencies_cm-1": [61, 84, 92, 135, 306, 585, 648], "permittivity_that_each_adds": [2.23, 2.3, 1.29, 0.04, 0.82, 1.32, 0.12], "other_optical_frequencies_cm-1": [24, 65, 70, 100, 166, 178, 225, 243, 304, 538, 554, 583, 692, 807, 820], "highest_polar_longitudinal_frequency_cm-1": 730}, "structure": {"cell": {"a": 5.237, "c": 8.738}, "sites": [["K", "1a", 0, 0, 0], ["As", "4h", "1/3", "2/3", 0.2933], ["O", "6i", 0.5, 0, 0.1814], ["Cl", "1b", 0, 0, 0.5]], "relaxed_in": "r²SCAN+rVV10", "starting_structure": "a measured one from the Crystallography Open Database"}, "ground_state": {"method": "r²SCAN+rVV10", "program": "dft", "energy_above_hull_meV_per_atom": 0, "magnetic_order": "none"}, "notes_on_the_results": {"notes": ["Of the 8.13 that the ions add to the mean permittivity, 2.30 comes from the vibration at 84 cm⁻¹ (kinetic energy 79% K and 19% Cl), 2.23 from that at 61 cm⁻¹ (65% Cl and 34% K) and 1.32 from that at 585 cm⁻¹ (91% O). The polar vibrations' mean frequency, weighted by what each adds and taken over inverse squares, is 86 cm⁻¹.", "The lowest optical vibration's kinetic energy is 76% As and 24% O, and the highest one's 94% O.", "The structure's symmetry forbids piezoelectricity."]}, "run_times": {"this_property": ["r²SCAN+rVV10 finite-difference Γ-point phonons with their ground state (12 atoms, 75 k-points): 28 s on 16 vCPUs (AMD EPYC).", "r²SCAN DFPT permittivity and Born charges with their ground state (12 atoms, 75 k-points, further k-points of its own for the field's response): 8 s on 16 vCPUs (AMD EPYC).", "Together these used 9.6 vCPU-minutes."]}}